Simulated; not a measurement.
{"formula": "Sr2LaNpP4", "space_group": "P2/m", "property": "plasma frequency and Fermi velocity", "method": {"name": "r²SCAN+rVV10", "program": "The DFT code and BoltzTraP2 26.3.1", "known_error": "In our tests on 28 metals, its plasma frequencies missed the measured ones by 13% in the median and were mostly too high, most of all in the magnets Fe and FeSn, at 1.7 and 2.6 times the measured."}, "notes": ["BoltzTraP2 interpolated the bands from 380 irreducible k-points. The sums over the Fermi surface are at 300 K, without spin–orbit coupling. The plasma frequency is Drude's, unscreened. All electrons are taken to have one mean free path λ, which isn't calculated. Correlations that make electrons heavier are left out.", "In reality an actinide's 5f bands are much changed by spin–orbit coupling and by correlation, which are left out, so these figures are only a rough guide wherever those bands reach the Fermi level.", "These are the figures of the magnetic order that is given, and can change much with that order.", "The remaining notes are on the crystal's structure and ground state.", "A partly filled 5f shell has several states in r²SCAN, and a calculation can end in one that is up to 0.1 eV per atom above the lowest, with another gap and another ranking of the magnetic orders. In our tests, r²SCAN's volumes for metals with moments on uranium, plutonium or americium ran from 6% too small to 15% too large.", "The ground state's moments on neptunium are the spins alone, without the orbital moments that spin–orbit coupling brings. The real moments on neptunium, and their order, may be quite different, and in many such metals they vanish.", "DFT can miss strong correlation in the 5f bands of neptunium, so the real states at the Fermi level may be quite different.", "r²SCAN+rVV10 can give a metal moments that are too large, or that the real one lacks, and can choose the wrong order."], "caution": "Some of these results are doubtful; see the notes after them.", "structure": {"cell": {"a": 7.306, "b": 4.234, "c": 7.355, "beta": 109.22}, "sites": [["Sr", "1a", 0, 0, 0], ["Sr", "1e", 0.5, 0.5, 0], ["La", "1f", 0, 0.5, 0.5], ["Np", "1g", 0.5, 0, 0.5], ["P", "2m", 0.2633, 0, 0.7225], ["P", "2n", 0.2776, 0.5, 0.2841]], "relaxed_in": "r²SCAN+rVV10", "starting_structure": "a calculated one from the Alexandria database"}, "values": {"plasma_frequency_eV": 1.51, "rms_fermi_velocity_1e5_m_per_s": 3.22, "resistivity_times_mean_free_path_1e-16_ohm_m2": 78.9, "lowest_plasma_frequency_eV": 0.17, "highest_plasma_frequency_eV": 2.18, "resistivity_times_mean_free_path_along_best_axis_1e-16_ohm_m2": 43.6, "resistivity_times_mean_free_path_along_worst_axis_1e-16_ohm_m2": null}, "ground_state": {"method": "r²SCAN+rVV10", "program": "dft", "energy_above_hull_meV_per_atom": 68, "magnetic_order": "antiferromagnetic"}, "notes_on_the_results": {"notes": ["The plasma frequency is 2.18 eV along b, 1.44 along a and 0.17 normal to the ab plane, with a root mean square of 1.51. On their own k-mesh, these sums have 0.23 states per eV and atom at the Fermi level.", "The resistivity times λ is 43.6 × 10⁻¹⁶ Ω m² along b, 67.6 along a and 3500 normal to the ab plane, with a harmonic mean of 78.9. A product of over 999 isn't given as a value, since it is only rough, and the k-mesh's noise can make it far too low.", "A plasma frequency under 0.2 eV may be mostly the k-mesh's noise."]}, "run_times": {"this_property": ["r²SCAN+rVV10 single point with band energies, 5 runs (16 atoms, 216 k-points, spin-polarised): from 76 s (bands at 380 k-points) to 4.8 min (bands at 320 k-points) on 16 vCPUs, summing to 13 min.", "BoltzTraP2, band interpolation and Boltzmann transport, 3 runs (16 atoms): from 2 s (12 bands, 147 irreducible k-points) to 4 s (12 bands, 380 irreducible k-points) on 4 vCPUs, summing to 9 s.", "Together these used 3.5 vCPU-hours."]}}